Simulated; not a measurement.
{"formula": "Sc2MgRh4Ga", "space_group": "R-3m", "property": "Bader charges", "method": {"name": "r²SCAN, with Bader's analysis of the density", "program": "our DFT code", "known_error": "In our tests on over 100 crystals, our DFT code's and VASP's mean charges of an element differed by 0.01 e in the median, and by about 0.3 e at most, in perchlorates, where our DFT code's match a calculation with all the electrons."}, "notes": ["Sites are numbered by element in the order of the structure's list, and are given only where an element's atoms differ by 0.05 e or more.", "A Bader charge is not an oxidation state: in a salt it's usually smaller, and in an alloy it also counts how the atoms share the space.", "Our own script averages the atoms' charges, and gives any maximum of the density on a bond between two like atoms of a non-metal or metalloid to those atoms.", "Electrons between the atoms, as in an electride, count as an atom's unless the density has a maximum there."], "values": {"mean_charges_e": {"Sc": 1.58, "Mg": 1.57, "Rh": -1.27, "Ga": 0.34}, "charges_of_unlike_sites_e": {"Rh1": -1.1, "Rh2": -1.44}, "mean_basin_volumes_Å3": {"Sc": 9.6, "Mg": 5.2, "Rh": 21.1, "Ga": 12.9}}, "structure": {"cell": {"a": 4.414, "c": 21.613}, "sites": [["Sc", "6c", 0, 0, 0.2491], ["Mg", "3a", 0, 0, 0], ["Rh", "6c", 0, 0, 0.1268], ["Rh", "6c", 0, 0, 0.3772], ["Ga", "3b", 0, 0, 0.5]], "relaxed_in": "r²SCAN", "starting_structure": "a calculated one from the Alexandria database"}, "ground_state": {"method": "r²SCAN", "program": "our DFT code", "energy_above_hull_meV_per_atom": 1, "magnetic_order": "none"}, "run_times": {"this_property": ["Our DFT code, r²SCAN single point with Bader charges (8 atoms, 864 k-points): 21 s on 4 vCPUs (AMD EPYC)."]}}